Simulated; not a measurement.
{"formula": "CrRhSnO6", "space_group": "P4_2nm", "property": "relaxed structure and formation energy", "method": {"name": "r²SCAN", "program": "dft", "known_error": "On oxides and halides in our tests, it missed measured formation enthalpies by 0.07 eV per atom and volumes by 1% on average. Its competing phases and elements may have used any of our builds. Put on one zero, their energies agreed within 0.13 meV per atom in nine of ten, but about one magnetic run in fifty ended in another state."}, "notes": ["A learned potential took the relaxation's first steps, and DFT finished it. No distortion of lower symmetry was looked for, except any that an order of spins or orbitals brings, so the crystal may be unstable against one.", "The values with spin–orbit coupling rest on a further run, with no atom moved and the spins started along c. All the others leave it out.", "The hull is built from a list of measured and predicted phases of these elements, in the same method. Most of those were relaxed by a learned potential and then loosely by DFT, which in a few left the potential's cell as it was.", "In our tests the cohesive energies of 22 transition metals missed by 0.4 eV per atom on average, and a compound carries its elements' errors in proportion.", "A label such as O1 counts that element's sites, in the structure's order.", "Our list of phases has no other structure of this formula, so none was compared.", "Without a U, r²SCAN can turn an insulating oxide or halide with moments into a metal.", "The magnetic orders were compared without spin–orbit coupling, which is strong on Rh, and can change which is lowest.", "r²SCAN can give a metal moments that are too large, or that the real one lacks, and can choose the wrong order."], "caution": "Some of these results are doubtful; see the notes after them.", "values": {"formation_energy_eV_per_atom": -1.599, "energy_above_hull_meV_per_atom": 71, "cohesive_energy_eV_per_atom": 4.85, "band_gap_eV": 0.0, "states_at_fermi_level_per_eV_per_atom": 0.08, "unenhanced_sommerfeld_coefficient_mJ_per_K2_per_mol_of_atoms": 0.18, "density_g_per_cm3": 6.39, "volume_Å3_per_atom": 10.67, "magnetic_order": "ferrimagnetic", "kind_of_order_is_decided_in_this_method": true, "net_moment_μB_per_formula_unit": 1.0, "formation_energy_with_spin_orbit_eV_per_atom": -1.598, "band_gap_with_spin_orbit_eV": 0.0, "states_at_fermi_level_with_spin_orbit_per_eV_per_atom": 0.08, "dimensions_of_bonding": 3, "is_polar": true, "nearest_neighbours_Å": {"Cr–O": 1.91, "Rh–O": 1.95, "Sn–O": 2.03}, "neighbours": {"Cr": "6 O (2 at 1.91, 2 at 1.92 and 2 at 1.93 Å) [CrO₆ octahedron, angles 77 to 101°]", "Rh": "6 O (2 at 1.95 and 4 at 1.99 Å) [RhO₆ octahedron, angles 74 to 102°]", "Sn": "6 O (2 at 2.03, 2 at 2.05 and 2 at 2.06 Å) [SnO₆ octahedron, angles 76 to 102°]", "O1": "1 Cr at 1.92 Å, 1 Rh at 1.99 Å and 1 Sn at 2.03 Å", "O2": "1 Cr at 1.91 Å, 1 Rh at 1.99 Å and 1 Sn at 2.06 Å", "O3": "1 Cr at 1.93 Å, 1 Rh at 1.95 Å and 1 Sn at 2.05 Å"}, "shortest_distances_of_other_pairs_Å": {"Cr–Sn": 3.07, "Rh–Sn": 3.08, "Cr–Rh": 3.1}, "lowest_mixture_of_other_formulas": [{"formula": "CrO2", "space_group": "P4_2/mnm", "share_of_atoms": 0.333, "formation_energy_eV_per_atom": -2.185, "structure_is_from": "the Materials Project"}, {"formula": "RhO2", "space_group": "P4_2/mnm", "share_of_atoms": 0.333, "formation_energy_eV_per_atom": -0.956, "structure_is_from": "the Materials Project"}, {"formula": "SnO2", "space_group": "P4_2/mnm", "share_of_atoms": 0.333, "formation_energy_eV_per_atom": -1.869, "structure_is_from": "the Materials Project"}], "energy_above_that_mixture_meV_per_atom": 71}, "structure": {"cell": {"a": 4.555, "c": 9.258}, "sites": [["Cr", "2a", 0, 0, 0], ["Rh", "2a", 0, 0, 0.3353], ["Sn", "2a", 0, 0, 0.668], ["O", "4c", 0.1849, 0.1849, 0.1631], ["O", "4c", 0.2035, 0.2035, 0.497], ["O", "4c", 0.1968, 0.1968, 0.8422]], "relaxed_in": "r²SCAN", "before_relaxation": {"source": "a calculated one from the Alexandria database", "space_group": "P4_2nm", "cell": {"a": 4.645, "c": 9.442}, "sites": [["Cr", "2a", 0, 0, 0], ["Rh", "2a", 0, 0, 0.3346], ["Sn", "2a", 0, 0, 0.6683], ["O", "4c", 0.1852, 0.1852, 0.1662], ["O", "4c", 0.198, 0.198, 0.4958], ["O", "4c", 0.1989, 0.1989, 0.8397]]}}, "notes_on_the_results": {"notes": ["The states at the Fermi level are averaged over about 0.1 eV. Its bands overlap so little that this average may be what gives it most of them, so they and the Sommerfeld coefficient are only rough.", "Through its 6 O, Cr shares edges with 1 Rh and 1 Sn, and corners with 4 Rh and 4 Sn. Through its 6 O, Rh shares edges with 1 Cr and 1 Sn, and corners with 4 Cr and 4 Sn. Through its 6 O, Sn shares edges with 1 Cr and 1 Rh, and corners with 4 Cr and 4 Rh.", "The formation energy is relative to antiferromagnetic bcc Cr, fcc Rh, grey Sn and O₂ molecules.", "It has no gap, as the valence and conduction bands overlap, by at least 0.06 eV.", "With spin–orbit coupling it has no gap, as the valence and conduction bands, of both spins together, overlap by at least 0.05 eV. Without it there is none, as they overlap by at least 0.06 eV. The two overlaps come from different k-points, so a change in them needn't all be the coupling's."]}, "run_times": {"relaxation_and_ground_state": ["The learned potential PET-OMat, first guess at the structure, which DFT may not use (18 atoms): 8 s on 4 vCPUs (AMD EPYC).", "r²SCAN single point (18 atoms, 75 k-points, spin-polarised): 3.5 min on 4 vCPUs (Intel Xeon).", "r²SCAN relaxation, 5 runs: from 17 s (18 atoms, 192 k-points, spin-polarised, 2 steps) to 43 s (36 atoms, 100 k-points, spin-polarised, 5 steps) on 16 vCPUs (Intel Xeon), summing to 2.0 min.", "r²SCAN single point, 12 runs (18 atoms, light settings): from 16 s (100 k-points) to 37 s (100 k-points, spin-polarised) on 4 vCPUs (Intel Xeon), summing to 5.8 min.", "r²SCAN single point, 12 runs (spin-polarised): from 11 s (36 atoms, 75 k-points, light settings) to 70 s (36 atoms, 64 k-points, light settings) on 16 vCPUs (Intel Xeon), summing to 5.4 min.", "r²SCAN single point with band energies, 5 runs (18 atoms, 486 k-points, spin-polarised): from 28 s (bands at 6 k-points) to 1.7 min (bands at 369 k-points) on 16 vCPUs (Intel Xeon), summing to 3.9 min.", "r²SCAN single point with density of states (18 atoms, 128 k-points, 1,024-point k-mesh for the density of states, spin-polarised): 35 s on 16 vCPUs (Intel Xeon).", "r²SCAN+SOC single point with density of states (18 atoms, 128 k-points, 1,024-point k-mesh for the density of states): 73 s on 16 vCPUs (Intel Xeon).", "r²SCAN+SOC single point with band energies (18 atoms, 128 k-points, bands at 18 k-points): 39 s on 16 vCPUs (Intel Xeon).", "Together these used 4.3 vCPU-hours."]}}